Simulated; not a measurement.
{"formula": "Ca2Ag6Ga3", "space_group": "P-62m", "property": "Bader charges", "method": {"name": "r²SCAN, with Bader's analysis of the density", "program": "our DFT code", "known_error": "In our tests on over 100 crystals, our DFT code's and VASP's mean charges of an element differed by 0.01 e in the median, and by about 0.3 e at most, in perchlorates, where our DFT code's match a calculation with all the electrons."}, "notes": ["A Bader charge is not an oxidation state: in a salt it's usually smaller, and in an alloy it also counts how the atoms share the space.", "Our own script averages the atoms' charges, and gives any maximum of the density on a bond between two like atoms of a non-metal or metalloid to those atoms.", "Electrons between the atoms, as in an electride, count as an atom's unless the density has a maximum there."], "values": {"mean_charges_e": {"Ca": 1.42, "Ag": -0.39, "Ga": -0.16}, "mean_basin_volumes_Å3": {"Ca": 14.8, "Ag": 22.3, "Ga": 21.2}}, "structure": {"cell": {"a": 7.641, "c": 4.489}, "sites": [["Ca", "2c", "1/3", "2/3", 0], ["Ag", "3f", 0.2122, 0, 0], ["Ag", "3g", 0.7285, 0, 0.5], ["Ga", "3g", 0.3929, 0, 0.5]], "relaxed_in": "r²SCAN", "starting_structure": "a calculated one from the Alexandria database"}, "ground_state": {"method": "r²SCAN", "program": "our DFT code", "energy_above_hull_meV_per_atom": 77, "magnetic_order": "none"}, "run_times": {"this_property": ["Our DFT code, r²SCAN single point with Bader charges (11 atoms, 539 k-points): 93 s on 4 vCPUs (Intel Xeon)."]}}